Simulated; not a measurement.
{"formula": "Na5ReN4", "space_group": "Pmmn", "property": "spin–orbit splittings at the band edges", "method": {"name": "r²SCAN with spin–orbit coupling", "program": "dft", "known_error": "In our tests on 11 semiconductors with no atom heavier than tellurium, r²SCAN's split-off energies were typically 5% under the measured ones (in Carrier and Wei, arXiv:cond-mat/0403409), while its gaps are usually too narrow, and its spin splittings have had only one test against measurement (Sakano et al., arXiv:1205.3005)."}, "notes": ["The bands, and so the gap, were made self-consistent with spin–orbit coupling, with no atom moved.", "The crystal has an inversion, which with time reversal keeps every level twofold, so no band's spins are split.", "The remaining notes are on the crystal's structure and ground state.", "The gap in r²SCAN is typically 20 to 30% too narrow, by our tests."], "structure": {"origin_choice": 2, "cell": {"a": 7.268, "b": 7.553, "c": 5.604}, "sites": [["Na", "2a", 0.25, 0.25, 0.1757], ["Na", "8g", 0.0147, 0.56, 0.2607], ["Re", "2b", 0.25, 0.75, 0.7839], ["N", "4e", 0.25, 0.548, 0.9652], ["N", "4f", 0.5411, 0.25, 0.3978]], "relaxed_in": "r²SCAN", "starting_structure": "a calculated one from the Alexandria database"}, "values": {"r²SCAN_gap_without_the_coupling_eV": 2.47, "r²SCAN_gap_with_the_coupling_eV": 2.47, "valence_top_at": "Γ", "conduction_bottom_at": "Γ", "valence_spin_splitting_meV": 0, "valence_spin_splitting_coefficient_α_eV_Å": 0, "conduction_spin_splitting_meV": 0, "conduction_spin_splitting_coefficient_α_eV_Å": 0}, "ground_state": {"method": "r²SCAN", "program": "dft", "energy_above_hull_meV_per_atom": 0, "magnetic_order": "none"}, "notes_on_the_results": {"notes": ["Without the coupling, neither edge is a threefold level that lies clear of the other bands, so no split-off energy is given."]}, "run_times": {"this_property": ["r²SCAN+SOC single point with band energies (20 atoms, 36 k-points, with a search for the band edges over many further k-points): 10 s on 16 vCPUs (AMD EPYC)."]}}